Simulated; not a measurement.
{"formula": "YbBi2O4Br", "space_group": "P4/mmm", "property": "dielectric response", "method": {"name": "r²SCAN finite displacements for the vibrations and the Born charges, by forces and Berry phases, and PBEsol+U (U = 5.4 eV on Yb) perturbation theory for the electronic permittivity, at 0 K, in its magnetic order and averaged over that order's domains", "program": "dft", "known_error": "In our tests on magnetic insulators, nearly all with a U, PBEsol's electronic permittivity on its own structures was typically 17% above the measured one (17 crystals, whose mean errors ran from 5 to 40%), and in CrN, where it stood in as it does here, both permittivities were about 35% above those of one measured film."}, "notes": ["The indices and the reflectance, at normal incidence, hold well below the gap and above the vibrations, and the polarisability is by Clausius and Mossotti's relation. A single permittivity is a mean over directions, and the single index and the reflectance follow from the mean electronic permittivity. The principal indices are listed lowest first, and the birefringence is their spread.", "Tensors have x along a and y in the plane of a and b, and a Born tensor is that of the atom at its site's listed position, with a row for each direction of the field.", "The listed frequencies are harmonic, at Γ and transverse, with each degenerate set given once. Stability away from Γ wasn't calculated.", "The values leave out spin–orbit coupling.", "The remaining notes are on the crystal's structure and ground state.", "r²SCAN binds trivalent Yb too weakly, by about 0.6 eV for each Yb atom beyond its usual error, and divalent YbCl₂ by 0.4, in our tests against measurement. It also puts Yb's filled 4f levels too high, which narrows the gap of a compound of divalent Yb or closes it.", "Beside the open 4f shell of trivalent Ce, Eu or Yb, the gap in r²SCAN usually opens at the 4f levels, and was 4 to 8 times too narrow in our tests on five oxides.", "r²SCAN can choose the wrong magnetic order, or give one to a crystal that really has none."], "caution": "Some of these results are doubtful; see the notes after them.", "structure": {"cell": {"a": 3.853, "c": 9.241}, "sites": [["Yb", "1a", 0, 0, 0], ["Bi", "2h", 0.5, 0.5, 0.2667], ["O", "4i", 0, 0.5, 0.1462], ["Br", "1b", 0, 0, 0.5]], "relaxed_in": "r²SCAN", "starting_structure": "a measured one from the Crystallography Open Database"}, "values": {"static_permittivity": 22.3, "electronic_permittivity": 6.09, "ionic_permittivity": 16.2, "refractive_index": 2.47, "principal_refractive_indices": [2.364, 2.519, 2.519], "birefringence": 0.156, "reflectance_below_the_gap": 0.179, "electronic_polarisability_Å3_per_formula_unit": 20.6, "static_permittivity_tensor": [[25.3, 0, 0], [0, 25.3, 0], [0, 0, 16.3]], "electronic_permittivity_tensor": [[6.35, 0, 0], [0, 6.35, 0], [0, 0, 5.59]], "born_charges_e": [{"site": "Yb", "mean": 3.83, "tensor": [[3.48, 0, 0], [0, 3.48, 0], [0, 0, 4.52]]}, {"site": "Bi", "mean": 4.33, "tensor": [[5.0, 0, 0], [0, 5.0, 0], [0, 0, 3.0]]}, {"site": "O", "mean": -2.65, "tensor": [[-3.72, 0, 0], [0, -2.1, 0], [0, 0, -2.13]]}, {"site": "Br", "mean": -1.89, "tensor": [[-1.83, 0, 0], [0, -1.83, 0], [0, 0, -1.99]]}], "infrared_active_frequencies_cm-1": [72, 80, 106, 185, 277, 419, 469], "permittivity_that_each_adds": [5.16, 2.73, 0.55, 0.01, 6.48, 0.84, 0.45], "other_optical_frequencies_cm-1": [58, 125, 273, 315, 433, 463, 546], "highest_polar_longitudinal_frequency_cm-1": 529}, "ground_state": {"method": "r²SCAN", "program": "dft", "energy_above_hull_meV_per_atom": 0, "magnetic_order": "antiferromagnetic"}, "notes_on_the_results": {"notes": ["Perturbation theory here doesn't take r²SCAN with spin, so the electronic permittivity is PBEsol+U's, on the same structure. HSE06 gave no electronic permittivity. The response to a field didn't converge with the k-points of our usual mesh, and no finer one was run. So PBEsol stood in for HSE06, with a U of 5.4 eV on Yb. In our tests PBEsol+U's value was 8 to 34% above HSE06's in seven magnets, and 81% in one with a narrow gap, so it doesn't compare well with another crystal's in HSE06.", "Of the 16.2 that the ions add to the mean permittivity, 6.48 comes from the vibration at 277 cm⁻¹ (kinetic energy 90% O), 5.16 from that at 72 cm⁻¹ (88% Br) and 2.73 from that at 80 cm⁻¹ (86% Br and 10% Yb). The polar vibrations' mean frequency, weighted by what each adds and taken over inverse squares, is 102 cm⁻¹.", "The lowest optical vibration's kinetic energy is 95% Bi, and the highest one's 96% O.", "With so narrow a gap the electronic permittivity can be far off.", "The structure's symmetry forbids piezoelectricity.", "For comparison, the crystal was relaxed again and calculated wholly in PBEsol, with a U of 5.4 eV on Yb. Its volume there is 2.5% smaller. Its gap on the k-mesh is then 1.24 eV. That gives a mean electronic permittivity of 6.21 and a static one of 22.5, with the lowest vibration at 58 cm⁻¹. That relaxation, and any run in PBEsol with phonons or Berry phases, count in this record's times, but not in its values."]}, "run_times": {"this_property": ["r²SCAN finite-difference Γ-point phonons with their ground state (16 atoms, 84 k-points, spin-polarised): 8.3 min on 16 vCPUs (AMD EPYC).", "r²SCAN single point with Berry-phase polarisation, 14 runs (16 atoms, 200 k-points, spin-polarised): 95 s to 4.1 min each on 16 vCPUs, summing to 42 min.", "HSE06 single point (16 atoms, 36 k-points, spin-polarised): 3.3 min on 16 vCPUs (AMD EPYC).", "HSE06 DFPT permittivity and Born charges with their ground state (16 atoms, 36 k-points, spin-polarised): 37 min on 32 vCPUs (Intel Xeon).", "PBEsol+U single point, 7 runs (16 atoms, spin-polarised): from 11 s (24 k-points, light settings) to 48 s (144 k-points) on 4 vCPUs (AMD EPYC), summing to 2.3 min.", "PBEsol+U search for the lowest filling of the orbitals, 3 runs (16 atoms, 8 k-points, spin-polarised, light settings): 8 to 32 s each on 4 vCPUs (AMD EPYC), summing to 50 s.", "PBEsol+U single point with band energies, 4 runs (16 atoms, spin-polarised): from 19 s (160 k-points, bands at 24 k-points) to 27 s (160 k-points, bands at 64 k-points) on 16 vCPUs (AMD EPYC), summing to 97 s.", "PBEsol+U DFPT permittivity and Born charges with their ground state (16 atoms, 84 k-points, 504-point k-mesh for the field's response in a reduced basis, spin-polarised): 7.1 min on 16 vCPUs (Intel Xeon).", "PBEsol+U relaxation (16 atoms, 40 k-points, spin-polarised, 6 steps): 66 s on 4 vCPUs (AMD EPYC).", "PBEsol+U relaxation (16 atoms, 160 k-points, spin-polarised, 2 steps): 28 s on 16 vCPUs (AMD EPYC).", "PBEsol+U DFPT Γ-point phonons, permittivity and Born charges with their ground state (16 atoms, 84 k-points, 504-point k-mesh for the field's response in a reduced basis, spin-polarised): 25 min on 16 vCPUs (AMD EPYC).", "Together these used 44 vCPU-hours."]}}